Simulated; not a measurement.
{"formula": "TlVO3", "space_group": "Pbcm", "property": "electric field gradients and quadrupole couplings", "method": {"name": "r²SCAN", "program": "dft", "known_error": "In our tests on 74 crystals, 83 quadrupole couplings of various elements lay typically 10% from the measured ones, and within 25% four times in five, though small ones can be far off."}, "notes": ["The gradients are for atoms at rest. Vzz is the tensor's principal value of largest size. A coupling is the size of eQVzz/h, for the isotope's tabulated quadrupole moment Q (Stone, IAEA, INDC(NDS)-0833, 2021). A site's number counts its element's sites in the structure's order.", "Spin–orbit coupling is left out, which can move the gradients at and beside Tl. In our tests it moved some heavy elements' by next to nothing, and Bi's in Bi₂Se₃ by over half.", "We haven't compared a gradient at Tl with measurement, so the known error doesn't cover it.", "The remaining notes are on the crystal's structure and ground state.", "In our tests on thirteen oxides of pentavalent V, the gap in r²SCAN was from 13% narrower than the measured one to 30% wider, and more often wider."], "caution": "Some of these results are doubtful; see the notes after them.", "values": {"sites": {"Tl": {"Vzz_1e21_V_per_m2": -7.68, "asymmetry": 0.84}, "V": {"Vzz_1e21_V_per_m2": -3.56, "asymmetry": 0.94, "Vzz_axis": "at 23° to its shortest bond (to O)", "isotope": "51V", "quadrupole_coupling_size_MHz": 4.47, "highest_NQR_line_MHz": 0.867}, "O1": {"Vzz_1e21_V_per_m2": 3.33, "asymmetry": 0.19, "isotope": "17O", "quadrupole_coupling_size_MHz": 2.06, "highest_NQR_line_MHz": 0.614}, "O2": {"Vzz_1e21_V_per_m2": -2.64, "asymmetry": 0.83, "isotope": "17O", "quadrupole_coupling_size_MHz": 1.63, "highest_NQR_line_MHz": 0.444}, "O3": {"Vzz_1e21_V_per_m2": -2.61, "asymmetry": 0.23, "isotope": "17O", "quadrupole_coupling_size_MHz": 1.61, "highest_NQR_line_MHz": 0.479}}}, "structure": {"cell": {"a": 5.226, "b": 11.092, "c": 5.749}, "sites": [["Tl", "4d", 0.0662, 0.0968, 0.25], ["V", "4d", 0.4658, 0.8342, 0.25], ["O", "4c", 0.4255, 0.25, 0], ["O", "4d", 0.1507, 0.8445, 0.25], ["O", "4d", 0.4116, 0.4697, 0.25]], "relaxed_in": "r²SCAN", "starting_structure": "a calculated one from the Materials Project"}, "ground_state": {"method": "r²SCAN", "program": "dft", "energy_above_hull_meV_per_atom": 2, "magnetic_order": "none"}, "notes_on_the_results": {"notes": ["By Löwdin's projections, V's d orbitals hold 3.28 electrons, and dxy + dx²−y² − (dxz + dyz)/2 − dz² is −0.22, with z along the axis of Vzz. These counts move charge from anions to cations, so they compare only between sites with like neighbours, and to about 0.03 electron. A positive imbalance makes Vzz more positive, but uneven p orbitals, which aren't counted, often outweigh it.", "Where the asymmetry is near 1, Vzz's sign and axis say little."]}, "run_times": {"this_property": ["r²SCAN single point with electric field gradients (20 atoms, 120 k-points): 30 s on 4 vCPUs (AMD EPYC).", "r²SCAN single point (20 atoms, 120 k-points): 43 s on 4 vCPUs (AMD EPYC).", "Together these used 4.9 vCPU-minutes."]}}